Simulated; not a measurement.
{"formula": "Cu2GeSe3", "space_group": "Cc", "property": "electric field gradients and quadrupole couplings", "method": {"name": "r²SCAN", "program": "dft", "known_error": "In our tests on 74 crystals, 83 quadrupole couplings of various elements lay typically 10% from the measured ones, and within 25% four times in five, though small ones can be far off."}, "notes": ["The gradients are for atoms at rest. Vzz is the tensor's principal value of largest size. A coupling is the size of eQVzz/h, for the isotope's tabulated quadrupole moment Q (Stone, IAEA, INDC(NDS)-0833, 2021). A site's number counts its element's sites in the structure's order.", "The remaining notes are on the crystal's structure and ground state.", "r²SCAN puts Cu's and Ag's filled d levels too high, so such a compound's gap is typically 0.6 to 1.1 eV too narrow, and can close."], "structure": {"cell": {"a": 6.785, "b": 11.821, "c": 6.826, "beta": 109.16}, "sites": [["Cu", "4a", 0, 0.0842, 0], ["Cu", "4a", 0.0121, 0.2522, 0.503], ["Ge", "4a", 0.023, 0.4129, 0.0198], ["Se", "4a", 0.3799, 0.0847, 0.1315], ["Se", "4a", 0.3855, 0.2498, 0.6325], ["Se", "4a", 0.3933, 0.415, 0.1281]], "relaxed_in": "r²SCAN", "starting_structure": "a measured one from the Crystallography Open Database"}, "values": {"sites": {"Cu1": {"Vzz_1e21_V_per_m2": 3.27, "asymmetry": 0.41, "Vzz_axis": "at 68° to its shortest bond (to Se)", "isotope": "63Cu", "quadrupole_coupling_size_MHz": 17.4, "highest_NQR_line_MHz": 8.92}, "Cu2": {"Vzz_1e21_V_per_m2": 1.85, "asymmetry": 0.09, "Vzz_axis": "at 81° to its shortest bond (to Se)", "isotope": "63Cu", "quadrupole_coupling_size_MHz": 9.82, "highest_NQR_line_MHz": 4.92}, "Ge": {"Vzz_1e21_V_per_m2": -6.17, "asymmetry": 0.79, "isotope": "73Ge", "quadrupole_coupling_size_MHz": 29.3, "highest_NQR_line_MHz": 4.62}, "Se1": {"Vzz_1e21_V_per_m2": -26.7, "asymmetry": 0.65}, "Se2": {"Vzz_1e21_V_per_m2": 32.6, "asymmetry": 0.1}, "Se3": {"Vzz_1e21_V_per_m2": 31.8, "asymmetry": 0.07}}}, "ground_state": {"method": "r²SCAN", "program": "dft", "energy_above_hull_meV_per_atom": 12, "magnetic_order": "none"}, "notes_on_the_results": {"notes": ["By Löwdin's projections, Cu1's d orbitals hold 9.80 electrons, and dxy + dx²−y² − (dxz + dyz)/2 − dz² is +0.02, with z along the axis of Vzz; Cu2's d orbitals hold 9.79 electrons, and dxy + dx²−y² − (dxz + dyz)/2 − dz² is +0.02, with z along the axis of Vzz. These counts move charge from anions to cations, so they compare only between sites with like neighbours, and to about 0.03 electron. A positive imbalance makes Vzz more positive, but uneven p orbitals, which aren't counted, often outweigh it."]}, "run_times": {"this_property": ["r²SCAN single point with electric field gradients, 2 runs (12 atoms): 41 s (360 k-points) and 53 s (768 k-points) on 16 vCPUs.", "r²SCAN single point (12 atoms, 360 k-points): 36 s on 16 vCPUs (AMD EPYC).", "Together these used 35 vCPU-minutes."]}}